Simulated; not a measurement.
{"step": "Ti(N(CH3)2)2(NH3)Cl2* → Ti(N(CH3)2)2(HCl)(NH2)Cl*", "face": "TiN(100)", "about": "Part of a network of reactions for the thermal atomic layer deposition of TiN on itself. The slab was cut from the crystal at rev-vdW-DF2's lattice (a = 4.230 Å), and is 6.4 Å thick, with its lowest 50% of atoms held and N and Ti outermost. In rev-vdW-DF2 it had the lowest surface energy of 6 endings with the film's own formula, of 6 low-index faces that aren't polar, each in its smallest cell. In rev-vdW-DF2's tests of this slab with Cl, CO and an adatom, a finer k-mesh than the energies' moved an energy of adsorption by up to 0.03 eV (1.4%), a wider cell (where the site was the same) by 0.010 eV (0.5%), and more held layers by 0.12 eV (6.2%), where the percentages are of those energies' mean size. Its low work function can bring the program's warning of density in the vacuum, but 7.5 Å more vacuum moved the energies of NH₃, NH₂ and Br by under 0.001 eV (0.1% of their binding). Vibrations are taken on a rigid slab, so by the reduced mass the stretch of a bond to one of its N, other than H's, can be a quarter or more too low.", "method": "Plane-wave PAW DFT in our DFT code. rev-vdW-DF2 made the structures and vibrations, from starts that learned potentials proposed, and r²SCAN+rVV10, optB88-vdW and RPBE are single points on those structures. optB88-vdW is close kin to rev-vdW-DF2, so their agreement shows little, and RPBE has no dispersion, so it binds large fragments too weakly. A star marks what is adsorbed. Each fragment is alone in its cell on a clean face, where a film that grows is crowded and rough. Energies are electronic, with no zero-point energy unless they say so. The slab is Ti60N60, with its lowest 60 atoms held, in a cell of 1.34 nm² by 25 Å, with a dipole correction. Its k-mesh is 2×2 shifted for structures and 2×2 shifted for energies, which are extrapolated from a Gaussian smearing of 0.2 eV. Each energy had a search for lower electronic states. rev-vdW-DF2's also tested for a magnet, and the other methods have spin only where it found one. Wavenumbers are with the slab held still, so by the reduced mass the stretch of a bond to one of its atoms is too low, by up to about half where that atom is much the lighter. Reactants and products are each at their lowest found, and apart, from runs that aren't among those timed here. Atoms count as bonded within 1.22 times the sum of their covalent radii plus 0.1 Å, and hollows of different stacking aren't told apart.", "search": "The learned potential PET-MAD began 36 scans and 80 guesses with the bonds half made, and refined the lowest. DFT tried 1 of the lowest paths, and a lower one may exist. Moves between sites and conformers are taken to be faster than the step. One calculator jumped between all these structures, which is the likely cause of any warning on its trajectory's energy.", "known_errors": ["Against 15 barriers of small molecules on Ru, Rh, Ir and NiAl, derived from measurements (three are those of functionals that match molecular beams, one of them RPBE), the mean absolute error was 0.41 eV (46% of the mean size) in rev-vdW-DF2, 0.50 (55%) in r²SCAN+rVV10, 0.35 (39%) in optB88-vdW and 0.16 (18%) in RPBE. On average rev-vdW-DF2 put the 7 from the gas 0.56 eV (77%) too low, the 5 splittings on the surface 0.29 eV (31%) too low and the 3 recombinations 0.28 eV (22%) too high. In rev-vdW-DF2, 29 differences between them of over 0.2 eV (0.87 on average) were 58% off, and 86% had the right sign. So rev-vdW-DF2 missed our pass mark (0.2 eV and 25%, with differences under 50% off and 85% right in sign). RPBE met it. Trends between faces are barely tested. No measured case had a halogen, a precursor or a large ligand, or was on Mo or a silicide.", "In all 26 whole reactions that were checked against tabulated enthalpies (of metal halides, carbonyls and RuO₄), all four methods put the way from the gaseous precursor to the film too far uphill, by a mean 1.6 to 1.9 eV a molecule (47% to 57% of the mean size). Their spread doesn't show this error, and how it's shared among the steps is unknown.", "A random 162 steps were searched again on PET-MAD alone, about three times as hard and from another seed. In rev-vdW-DF2 its top was over 0.1 eV lower (about 14% of a typical barrier) in 24, and that much higher in 11. Only 10 of the lower ones were converged saddles that lead to the products, and those were at most 0.5 eV lower.", "As a test of the program alone, VASP made r²SCAN+rVV10 single points on the same structures for 1099 steps of smaller fragments without spin. Its barriers differed from our DFT code's by a mean 0.004 eV (0.6% of their mean size), and by at most 0.03."], "outcome": "On the lowest proposed path DFT found no saddle, and its products relaxed straight back to the reactants. The path may rise further, so the barrier is a lower bound for it. The top is no stationary point: DFT relaxed it with its reacting coordinates held where PET-MAD's path was highest, and with springs on any other bond within the adsorbate that was about to part.", "reaction_energy_eV": {"rev-vdW-DF2": 1.43, "r²SCAN+rVV10": 1.51, "optB88-vdW": 1.44, "RPBE": 1.37, "range": "0.14 eV, 10% of their mean size (0.08 eV without RPBE)", "signs": "agree"}, "in_rev-vdW-DF2": {"apart": {"Ti(N(CH3)2)2(NH3)Cl2*": "Ti to 1 N and 4 Ti; N to 1 Ti (×2); Cl to 1 Ti (×2)", "Ti(N(CH3)2)2(HCl)(NH2)Cl*": "Ti to 1 N and 4 Ti; N to 1 Ti (×3); Cl to 1 Ti"}, "along_the_path": {"before": {"eV_against_the_top_on_the_structures_mesh": -3.01, "parting_N22–H23_Å": 1.02, "forming_Cl21–H23_Å": 2.75, "bonded": "Ti to 1 N and 4 Ti; N to 1 Ti (×2); Cl to 1 Ti (×2)"}, "top": {"eV_against_the_top_on_the_structures_mesh": 0.0, "parting_N22–H23_Å": 2.67, "forming_Cl21–H23_Å": 1.28, "bonded": "Ti to 1 N and 4 Ti; N to 1 Ti (×2); Cl to 1 Ti (×2)"}}, "at_the_top": {"bonds_to_the_slab_Å": {"Ti1–N(s)": [2.12], "Ti1–Ti(s)": [3.05, 3.08, 3.09, 3.29], "N6–Ti(s)": [2.21], "N15–Ti(s)": [2.21], "Cl20–Ti(s)": [2.47], "Cl21–Ti(s)": [2.81]}, "own_bonds_Å": {"Ti1–N6": 2.21, "C2–N6": 1.47, "N6–C7": 1.47, "Ti1–N15": 2.22, "C11–N15": 1.46, "N15–C16": 1.47, "Ti1–Cl20": 2.37, "Ti1–Cl21": 2.84, "Ti1–N22": 1.98, "Cl21–H23": 1.28}, "bader_charge_e": -0.62, "bader_charges_e": {"Ti1": 1.82, "C2": 0.3, "N6": -1.14, "C7": 0.31, "C11": 0.3, "N15": -1.14, "C16": 0.3, "Cl20": -0.65, "Cl21": -0.34, "N22": -1.18}, "work_function_eV": {"clean": 3.18, "with_it": 3.21}, "d_band_centre_of_the_bonded_atoms_when_clean_eV": 0.79, "moment_of_the_cell_μB": 0.29, "largest_move_of_a_slab_atom_Å": 0.2, "wavenumbers_cm-1": "550i 200i 63 75 87 94 101 117 129 143 168 184 186 191 199 206 210 238 247 250 263 278 282 288 303 312 321 343 426 427 445 506 515 543 557 902 908 1011 1015 1060 1060 1082 1089 1107 1109 1190 1192 1360 1366 1390 1392 1418 1424 1435 1438 1440 1444 1460 1464 1493 2806 2813 2824 2827 2844 2872 2873 2883 2894 3018 3043 3055 3064 3378 3464", "structure_Å": "Ti1 0.00 0.00 2.25; C2 -2.40 -1.91 2.82; H3 -2.37 -1.84 3.93; H4 -2.94 -2.86 2.58; H5 -2.98 -1.07 2.44; N6 -1.05 -1.94 2.25; C7 -0.43 -3.15 2.81; H8 -1.08 -4.04 2.62; H9 0.55 -3.35 2.38; H10 -0.32 -3.08 3.91; C11 2.61 1.75 2.81; H12 2.59 1.58 3.91; H13 3.16 2.71 2.66; H14 3.21 0.97 2.33; N15 1.26 1.83 2.25; C16 0.66 3.03 2.85; H17 0.60 2.94 3.96; H18 -0.35 3.20 2.47; H19 1.29 3.92 2.64; Cl20 -2.00 1.26 2.41; Cl21 2.33 -1.57 2.64; N22 0.16 -0.05 4.22; H23 2.65 -0.67 3.49; H24 0.22 0.78 4.81; H25 -0.18 -0.82 4.81; Ti(s) 1.20 1.80 0.05; Ti(s) 1.99 -1.14 -0.11; Ti(s) -1.75 1.09 -0.04; Ti(s) -0.99 -1.86 0.05; N(s) 0.12 -0.03 0.13"}}, "run_times": ["a search for a fragment's poses with the learned potential PET-MAD (145 atoms): 1,313 s on 16 vCPUs (Intel Xeon).", "a search for a step's saddles with the learned potential PET-MAD (145 atoms): 3,363 s on 16 vCPUs (Intel Xeon).", "rev-vdW-DF2 search for a saddle and its ends in our DFT code, with the learned potential PET-MAD choosing the steps (145 atoms): 2,660 s on 16 vCPUs (AMD EPYC).", "rev-vdW-DF2 relaxation of a slab in our DFT code (120 atoms): 53 s on 16 vCPUs (AMD EPYC).", "rev-vdW-DF2 single point on a slab in our DFT code, with a search for lower electronic states, 3 runs (120 to 145 atoms): 85 to 949 s each on 16 vCPUs (AMD EPYC, Intel Xeon).", "r²SCAN+rVV10 single point on a slab in our DFT code, with a search for lower electronic states, 2 runs (120 to 145 atoms): 297 to 1,313 s each on 16 vCPUs (Intel Xeon).", "optB88-vdW single point on a slab in our DFT code, with a search for lower electronic states, 2 runs (120 to 145 atoms): 63 to 983 s each on 16 vCPUs (AMD EPYC, Intel Xeon).", "RPBE single point on a slab in our DFT code, with a search for lower electronic states, 2 runs (120 to 145 atoms): 45 to 519 s each on 16 vCPUs (Intel Xeon).", "rev-vdW-DF2 force constants of an adsorbate by finite differences in our DFT code, 5 runs (145 atoms): 1,612 to 2,934 s each on 16 vCPUs (AMD EPYC, Intel Xeon)."]}